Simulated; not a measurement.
{"formula": "(ClO2)RuF6", "space_group": "P2/c", "property": "magnetic ground state among collinear orders", "method": {"name": "r²SCAN+rVV10", "program": "dft", "known_error": "On insulators without a U in our tests, it told rightly whether a magnet has a net moment or is an antiferromagnet in 124 of 135, missed measured ordered moments by 0.4 μB on average, and gave an order to 9 of 22 that really have none. Its competing phases and elements may have used any of our builds. Put on one zero, their energies agreed within 0.13 meV per atom in nine of ten, but about one magnetic run in fifty ended in another state."}, "notes": ["The moments are spins alone, and a site's is that within a sphere whose radius is about 0.4 of its atom's shortest bond. That holds only a third to three quarters of a 4d or 5d ion's spin.", "A label such as F1 counts that element's sites, in the structure's order.", "Without a U, the gap in r²SCAN+rVV10 of a compound with moments on an open d shell can be several times too narrow."], "caution": "Some of these results are doubtful; see the notes after them.", "values": {"magnetic_order": "antiferromagnetic", "kind_of_order_is_decided_in_this_method": true, "net_moment_μB_per_formula_unit": 0.0, "site_moments_μB": {"Ru": [1.57, -1.57], "F1": [0.08, -0.08], "F2": [0.15, -0.15], "F3": [0.13, -0.13]}, "list_of_orders": [{"order": "the ground state's order (spins opposed in all of the Ru–Ru pairs at 4.75 Å, none at 5.09 Å and all at 5.63 Å)", "energy_meV_per_magnetic_atom": -3.1}, {"order": "spins opposed in all of the Ru–Ru pairs at 4.75 Å, all at 5.09 Å and all at 5.63 Å", "energy_meV_per_magnetic_atom": -3.0}, {"order": "spins opposed in half of the Ru–Ru pairs at 4.75 Å, half at 5.09 Å and all at 5.63 Å", "energy_meV_per_magnetic_atom": -2.5}, {"order": "spins opposed in all of the Ru–Ru pairs at 4.75 Å, none at 5.09 Å and none at 5.63 Å", "energy_meV_per_magnetic_atom": -2.4}, {"order": "parallel spins", "energy_meV_per_magnetic_atom": 0}]}, "structure": {"cell": {"a": 6.956, "b": 5.627, "c": 9.503, "beta": 133}, "sites": [["Ru", "2e", 0, -0.0072, 0.25], ["Cl", "2f", 0.5, 0.6398, 0.25], ["O", "4g", 0.3627, 0.491, 0.5777], ["F", "4g", 0.1386, 0.2551, 0.7051], ["F", "4g", 0.1461, 0.2204, 0.2078], ["F", "4g", 0.3029, 0.0106, 1.0108]], "relaxed_in": "r²SCAN+rVV10", "starting_structure": "a calculated one from the Materials Project"}, "ground_state": {"method": "r²SCAN+rVV10", "program": "dft", "energy_above_hull_meV_per_atom": 0}, "notes_on_the_results": {"notes": ["By their coarse meshes of k-points, the list's energies can be several meV off.", "Spins are opposed in all of the Ru–Ru pairs at 4.75 Å and in none at 5.09 Å. The spins form alternating (1 1 −2) layers, 3.6 Å apart.", "This is the lowest state found from 18 collinear starts. The list's distances and energies, per Ru, are from rougher runs with fewer k-points, on the structure relaxed from parallel spins. With the full k-points, and relaxed only where that promised a gain, this state lies 3.1 meV per Ru below parallel spins. Relaxing this order promised next to no gain, so its structure is the one to which the parallel start relaxed. The list leaves out further states, from −2.4 up.", "The ground state leaves out spin–orbit coupling, which is strong on Ru, and can change or remove the moments, and with them the order and any gap."]}}